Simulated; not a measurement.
{"formula": "CaMgAuAl", "space_group": "Amm2", "property": "plasma frequency and Fermi velocity", "method": {"name": "r²SCAN", "program": "The DFT code and BoltzTraP2 26.3.1", "known_error": "In our tests on 28 metals, its plasma frequencies missed the measured ones by 13% in the median and were mostly too high, most of all in the magnets Fe and FeSn, at 1.7 and 2.6 times the measured."}, "notes": ["BoltzTraP2 interpolated the bands from 505 irreducible k-points. The sums over the Fermi surface are at 300 K, without spin–orbit coupling. The plasma frequency is Drude's, unscreened. All electrons are taken to have one mean free path λ, which isn't calculated. Correlations that make electrons heavier are left out."], "structure": {"cell": {"a": 7.6, "b": 4.384, "c": 10.504}, "sites": [["Ca", "2a", 0, 0, 0], ["Ca", "2b", 0.5, 0, 0.1255], ["Mg", "4c", 0.1993, 0, 0.7139], ["Au", "2a", 0, 0, 0.2903], ["Au", "2b", 0.5, 0, 0.8504], ["Al", "4c", 0.3114, 0, 0.4088]], "relaxed_in": "r²SCAN", "starting_structure": "a calculated one from the Open Quantum Materials Database"}, "values": {"plasma_frequency_eV": 4.05, "rms_fermi_velocity_1e5_m_per_s": 6.27, "resistivity_times_mean_free_path_1e-16_ohm_m2": 20.0, "lowest_plasma_frequency_eV": 3.58, "highest_plasma_frequency_eV": 4.4, "resistivity_times_mean_free_path_along_best_axis_1e-16_ohm_m2": 17.3, "resistivity_times_mean_free_path_along_worst_axis_1e-16_ohm_m2": 23.7}, "ground_state": {"method": "r²SCAN", "program": "dft", "energy_above_hull_meV_per_atom": 15, "magnetic_order": "none"}, "notes_on_the_results": {"notes": ["The plasma frequency is 4.40 eV along b, 4.11 along a and 3.58 along c, with a root mean square of 4.05. On their own k-mesh, these sums have 0.35 states per eV and atom at the Fermi level.", "The resistivity times λ is 17.3 × 10⁻¹⁶ Ω m² along b, 20.1 along a and 23.7 along c, with a harmonic mean of 20.0."]}, "run_times": {"this_property": ["r²SCAN single point with band energies (8 atoms, 300 k-points, bands at 90 k-points): 28 s on 4 vCPUs (AMD EPYC).", "r²SCAN single point with band energies, 4 runs (8 atoms, 300 k-points): from 14 s (bands at 228 k-points) to 21 s (bands at 320 k-points) on 16 vCPUs (AMD EPYC), summing to 73 s.", "BoltzTraP2, band interpolation and Boltzmann transport, 3 runs (8 atoms, 5 bands): from 5 s (228 irreducible k-points) to 7 s (505 irreducible k-points) on 4 vCPUs (AMD EPYC), summing to 18 s.", "Together these used 23 vCPU-minutes."]}}